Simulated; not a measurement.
{"formula": "BaCu2GeSe4", "space_group": "P3_121", "property": "dielectric response", "method": {"name": "r²SCAN perturbation theory for the field, and r²SCAN+rVV10 finite displacements for the vibrations, at 0 K", "program": "dft", "known_error": "In our tests against measurements, in r²SCAN, electronic permittivities over 5, in transition metals' compounds, were typically 16% too high (12 crystals), and static ones under 20 in those compounds were 13% off (10, mostly measured at room temperature)."}, "notes": ["In our tests on crystals that have gaps under 1.5 eV and no Pb or Bi, the electronic permittivity was up to 40% off.", "Our six compounds of Cu had electronic permittivities 15 to 38% too high.", "The indices and the reflectance, at normal incidence, hold well below the gap and above the vibrations, and the polarisability is by Clausius and Mossotti's relation. A single permittivity is a mean over directions, and the single index and the reflectance follow from the mean electronic permittivity. The principal indices are listed lowest first, and the birefringence is their spread.", "Tensors have x along a and y in the plane of a and b, and a Born tensor is that of the atom at its site's listed position, with a row for each direction of the field. An element's sites are numbered in the structure's order.", "The listed frequencies are harmonic, at Γ and transverse, with each degenerate set given once. Stability away from Γ wasn't calculated.", "The static permittivity is for a cell that keeps its shape, so it leaves out any part from a piezoelectric strain.", "The remaining notes are on the crystal's structure and ground state.", "r²SCAN+rVV10 puts Cu's and Ag's filled d levels too high, so such a compound's gap is typically 0.6 to 1.1 eV too narrow, and can close."], "caution": "Some of these results are doubtful; see the notes after them.", "structure": {"cell": {"a": 6.493, "c": 16.159}, "sites": [["Ba", "3a", 0.4508, 0, "1/3"], ["Cu", "6c", 0.0752, 0.4289, 0.4217], ["Ge", "3b", 0.2866, 0, "5/6"], ["Se", "6c", 0.0372, 0.5317, 0.0517], ["Se", "6c", 0.1054, 0.7706, 0.4965]], "relaxed_in": "r²SCAN+rVV10", "starting_structure": "a calculated one from the Materials Project"}, "values": {"static_permittivity": 11.8, "electronic_permittivity": 8.69, "ionic_permittivity": 3.16, "refractive_index": 2.95, "principal_refractive_indices": [2.934, 2.956, 2.956], "birefringence": 0.022, "reflectance_below_the_gap": 0.244, "electronic_polarisability_Å3_per_formula_unit": 33.8, "static_permittivity_tensor": [[11.9, 0, 0], [0, 11.9, 0], [0, 0, 11.7]], "electronic_permittivity_tensor": [[8.74, 0, 0], [0, 8.74, 0], [0, 0, 8.61]], "born_charges_e": [{"site": "Ba", "mean": 2.78, "tensor": [[2.23, 0, 0], [0, 3.12, -0.69], [0, -0.15, 2.98]]}, {"site": "Cu", "mean": 0.83, "tensor": [[0.8, 0.18, 0.02], [-0.1, 0.73, 0.03], [-0.16, -0.17, 0.95]]}, {"site": "Ge", "mean": 2.63, "tensor": [[2.39, 0, 0], [0, 3.12, 0.67], [0, 0.24, 2.39]]}, {"site": "Se1", "mean": -1.8, "tensor": [[-1.85, -0.07, -0.19], [0.11, -1.59, 0.27], [-0.31, 0.34, -1.98]]}, {"site": "Se2", "mean": -1.73, "tensor": [[-2.06, -0.03, 0.1], [0.2, -1.46, 0.13], [0.13, 0.04, -1.66]]}], "infrared_active_frequencies_cm-1": [42, 43, 51, 56, 64, 69, 77, 84, 87, 88, 89, 92, 111, 117, 121, 125, 131, 131, 132, 134, 145, 150, 152, 168, 174, 182, 192, 200, 200, 201, 262, 263, 266, 273, 277], "permittivity_that_each_adds": [0.02, 0.07, 0.0, 0.08, 0.0, 0.24, 0.01, 0.0, 0.0, 0.03, 0.11, 0.02, 0.01, 0.28, 0.24, 0.22, 0.12, 0.0, 0.17, 0.0, 0.35, 0.17, 0.0, 0.09, 0.04, 0.0, 0.18, 0.09, 0.0, 0.04, 0.15, 0.14, 0.04, 0.1, 0.13], "other_optical_frequencies_cm-1": [38, 55, 71, 81, 98, 134, 155, 179, 186, 205, 274], "highest_polar_longitudinal_frequency_cm-1": 283}, "ground_state": {"method": "r²SCAN+rVV10", "program": "dft", "energy_above_hull_meV_per_atom": 10, "magnetic_order": "none"}, "notes_on_the_results": {"notes": ["The least direct gap is only 0.87 eV in r²SCAN+rVV10, whose gaps are usually too narrow, so the electronic permittivity and the figures that grow with it may be too large. In our tests r²SCAN's ε∞ was 7% above measurement in GaAs, but 29% in Cu₂O, whose band edge has d states.", "Of the 3.16 that the ions add to the mean permittivity, 0.35 comes from the vibration at 145 cm⁻¹ (kinetic energy 67% Se, 12% Ge, 11% Ba and 11% Cu) and 0.28 from that at 117 cm⁻¹ (47% Cu, 22% Se, 18% Ba and 13% Ge). The lowest vibration that adds 0.1 or more is at 69 cm⁻¹ (37% Ba, 36% Cu and 23% Se), and adds 0.24. The polar vibrations' mean frequency, weighted by what each adds and taken over inverse squares, is 120 cm⁻¹. That leaves out those under 56 cm⁻¹, which together add only 0.10.", "The lowest optical vibration's kinetic energy is 39% Se, 30% Ba and 23% Cu, and the highest one's 58% Ge and 42% Se."]}, "run_times": {"this_property": ["r²SCAN+rVV10 finite-difference Γ-point phonons with their ground state (24 atoms, 50 k-points): 19 s on one H100 GPU.", "r²SCAN DFPT permittivity and Born charges with their ground state (24 atoms, 50 k-points, 147-point k-mesh for the density and further k-points of its own for the field's response): 13 s on one H100 GPU.", "Together these used 32 s of an H100."]}}